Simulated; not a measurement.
{"formula": "Sc2CuGa", "space_group": "Fm-3m", "property": "orbital make-up of the electronic states", "method": {"name": "r²SCAN, with Löwdin's projections of the states", "program": "our DFT code", "known_error": "In our tests on 61 crystals, our DFT code and VASP agreed within 0.05 eV on a centre and 1 point on a share nine times in ten, but another choice of orbitals often changes a share by 10 to 60% of itself, and typically moves a centre by 0.1 eV, or by 0.3 for an early metal's d and 0.7 for a metal's p."}, "notes": ["Our DFT code projects the states on free atoms' orbitals, made orthogonal by Löwdin's method, and our own script averages over energy, so counts and shares are approximate.", "A shell's centre is the mean energy of the middle 80% of its filled states, over all its element's atoms, and its marks are the means around their 10% and 90% points. Its count includes its share of the bonds, so a formally empty shell has one too.", "Energies are from the Fermi level, and states are counted down to −12 eV, or −17 for Sc 3d, Ga 4s and Ga 4p. A shell may have gaps between its marks, so its centre is a mean and needn't be a level. Weight in a distant band can pull a mark far out, and the centre too.", "Densities of states are of both spins, and are converged to about 5%, except beside narrow peaks and in dips. Those at the Fermi level are averaged over about 0.1 eV, so beside a steep edge they take in its tail.", "The rest of the states lies in shells that aren't named, such as most elements' outer s, or in no orbital, as between the atoms. Most metals' empty p shells aren't projected on, so their neighbours' counts and shares take in part of that weight.", "The d shell of Sc is wide enough to take in part of the neighbours' states, so its weight in the filled states and at the Fermi level can be too high."], "values": {"filled_shells": {"Sc 3d": {"electrons_per_atom": 1.9, "centre_eV": -1.94, "lower_mark_eV": -4.8, "upper_mark_eV": -0.3}, "Cu 3d": {"electrons_per_atom": 9.7, "centre_eV": -3.23, "lower_mark_eV": -3.5, "upper_mark_eV": -2.6}, "Ga 4s": {"electrons_per_atom": 1.3, "centre_eV": -6.67, "lower_mark_eV": -7.8, "upper_mark_eV": -3.4}, "Ga 4p": {"electrons_per_atom": 2.9, "centre_eV": -2.24, "lower_mark_eV": -4.5, "upper_mark_eV": -0.6}}, "states_at_the_fermi_level_per_eV_per_atom": 0.53, "mean_states_per_eV_per_atom_in_ranges_from_the_fermi_level": {"−1.5 to 0 eV": 0.59, "−0.3 to 0 eV": 0.43, "0 to 0.3 eV": 0.78, "0 to 1.5 eV": 0.85}, "shares_at_the_fermi_level_percent": {"Sc 3d": 77, "Ga 4p": 5, "Cu 3d": 5, "the rest": 12}, "states_at_the_fermi_level_per_eV_per_atom_of_its_element": {"Sc 3d": 0.82, "Cu 3d": 0.11, "Ga 4s": 0.007, "Ga 4p": 0.11}}, "structure": {"cell": {"a": 6.591}, "sites": [["Sc", "8c", 0.25, 0.25, 0.25], ["Cu", "4a", 0, 0, 0], ["Ga", "4b", 0.5, 0.5, 0.5]], "relaxed_in": "r²SCAN", "starting_structure": "a calculated one from the Open Quantum Materials Database"}, "ground_state": {"method": "r²SCAN", "program": "our DFT code", "energy_above_hull_meV_per_atom": 2, "magnetic_order": "none"}, "notes_on_the_results": {"notes": ["Within 1.5 eV of the Fermi level the density of states, per eV and atom and averaged over about 0.1 eV, is highest (1.26) at +1.20 eV. Within 1.5 eV of the Fermi level it is lowest (0.30) at +0.70 eV."]}, "run_times": {"this_property": ["Our DFT code, r²SCAN single point with density of states (4 atoms, 9×9×9 k-mesh, 17×17×17 k-mesh for the density of states): 11 s on 4 vCPUs (AMD EPYC)."]}}